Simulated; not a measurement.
{"formula": "Nb2O5", "space_group": "I4/mmm", "property": "elastic stiffness", "method": {"name": "r²SCAN, from the stresses under small strains with the atoms relaxed, at 0 K", "program": "dft", "known_error": "In our tests of r²SCAN on semiconductors and insulators without moments, the bulk modulus was typically 6% from the measured one (167 crystals), and the shear modulus 4%, mostly too high (57)."}, "notes": ["The remaining notes are on the crystal's structure and ground state.", "A real form can lie above another if it is made at high pressure or temperature. DFT can also misrank two forms, as r²SCAN puts rutile above anatase, and hcp Co above bcc.", "The gap in r²SCAN is typically 20 to 30% too narrow, by our tests."], "caution": "Some of these results are doubtful; see the notes after them.", "values": {"bulk_modulus_GPa": null, "shear_modulus_GPa": null, "young_modulus_GPa": null, "poisson_ratio": null, "elastically_stable": null, "elastic_constants_GPa": null, "density_g_per_cm3": 4.44}, "measured": ["Measured: density 4.4 g/cm³ (M, X-ray density)."], "structure": {"cell": {"a": 20.457, "c": 3.802}, "sites": [["Nb", "8i", 0.1313, 0, 0], ["Nb", "8i", 0.4003, 0, 0], ["Nb", "16l", 0.1351, 0.2662, 0], ["O", "8h", 0.0698, 0.0698, 0], ["O", "8h", 0.2061, 0.2061, 0], ["O", "8j", 0.0665, 0.5, 0], ["O", "8j", 0.3554, 0.5, 0], ["O", "16l", 0.0693, 0.2099, 0], ["O", "16l", 0.0687, 0.3475, 0], ["O", "16l", 0.2104, 0.3513, 0]], "relaxed_in": "r²SCAN", "starting_structure": "a calculated one from the Materials Project"}, "ground_state": {"method": "r²SCAN", "program": "dft", "energy_above_hull_meV_per_atom": 16, "magnetic_order": "none"}, "notes_on_the_results": {"notes": ["Two cells with opposite strains lie on average 0.12 meV per atom lower than they would if their stress were linear in the strain, so the stresses give no reliable elastic constants. That happens where the structure is a shallow saddle at 0 K, so that a small strain of either sign tips its atoms off their places.", "A linear fit to the stresses all the same gives, in GPa, C₁₁ = 235, C₁₂ = 152, C₁₃ = 112, C₃₃ = 345, C₄₄ = 45.6, C₆₆ = 129 (atoms relaxed under strains of about 1%, x along a and y in the plane of a and b). Hill's mean of those gives a bulk modulus of 173 GPa and a shear modulus of 66.0 GPa. These numbers may be far off, and don't count as results.", "The remaining notes are on the crystal's structure and ground state.", "The crystal lies 16 meV per atom above another structure of this formula, a measured one (COD 1528678) in space group C2/c."]}, "run_times": {"this_property": ["r²SCAN relaxation in a fixed cell for the elastic constants, 5 runs (56 atoms, 40 k-points): from 35 s (4 steps) to 2.3 min (9 steps) on 16 vCPUs (AMD EPYC), summing to 7.4 min."]}}